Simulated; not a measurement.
{"formula": "NdCoSb2", "space_group": "P4/nmm", "property": "magnetic ground state among collinear orders", "method": {"name": "r²SCAN", "program": "our DFT code", "known_error": "On metals of V to Ni other than oxides and halides in our tests, it told rightly whether a magnet has a net moment or is an antiferromagnet in 82 of 96, made strong magnets' net moments 14% too large on average, and gave moments to 13 of 22 that have no magnetic order. Its competing phases and elements may have used one too. Put on one zero, their energies agreed within 0.13 meV per atom in nine of ten, but about one magnetic run in fifty ended in another state."}, "notes": ["The moments are spins alone, and a site's is that within a sphere whose radius is about 0.4 of its atom's shortest bond.", "The values with spin–orbit coupling rest on a further run, with no atom moved and the spins started along c. All the others leave it out. That run, and the one without it on the same k-points, are VASP's in r²SCAN, since our DFT code can't add it with our PAW files that hold 4f electrons in the core. VASP's hold them there too.", "Nd is calculated as trivalent, with its 4f electrons held in the core, so their moment and levels are left out. Its PAW file is pslibrary's, regenerated with an added f projector that was set by agreement with VASP.", "r²SCAN puts the magnetic metals Cr, Fe and Co too low in energy beside many of their compounds, so one that has been made can seem unstable, most of all where that element is among its competing phases.", "The ground state's values with spin–orbit coupling are our DFT code's without it, plus the changes that VASP finds in r²SCAN, since our DFT code can't add it with our PAW files that hold 4f electrons in the core.", "r²SCAN can give a metal moments that are too large, or that the real one lacks, and can choose the wrong order."], "caution": "Some of these results are doubtful; see the notes after them.", "values": {"magnetic_order_without_4f_moments": "antiferromagnetic", "kind_of_order_is_decided_in_this_method": true, "net_moment_without_4f_moments_μB_per_formula_unit": 0.0, "site_moments_without_4f_moments_μB": {"Co": [1.4, -1.4]}, "with_spin_orbit": {"sizes_of_spin_moments_without_4f_moments_μB": {"Co": 1.41}}, "without_it_on_the_same_k_points": {"sizes_of_spin_moments_without_4f_moments_μB": {"Co": 1.41}}, "list_of_orders": [{"order": "the ground state's order (spins opposed in 1/4 of the Co–Co pairs at 3.10 Å, half at 4.39 Å and none at 9.81 Å)", "energy_meV_per_magnetic_atom": -6.7}, {"order": "parallel spins", "energy_meV_per_magnetic_atom": 0}, {"order": "spins opposed in none of the Co–Co pairs at 3.10 Å, none at 4.39 Å and all at 9.81 Å", "energy_meV_per_magnetic_atom": 0.1}, {"order": "spins opposed in half of the Co–Co pairs at 3.10 Å, all at 4.39 Å and none at 9.81 Å", "energy_meV_per_magnetic_atom": 41}, {"order": "spins opposed in all of the Co–Co pairs at 3.10 Å, none at 4.39 Å and none at 9.81 Å", "energy_meV_per_magnetic_atom": 152}]}, "structure": {"origin_choice": 2, "cell": {"a": 4.385, "c": 9.85}, "sites": [["Nd", "2c", 0.25, 0.25, 0.2397], ["Co", "2a", 0.75, 0.25, 0], ["Sb", "2b", 0.75, 0.25, 0.5], ["Sb", "2c", 0.25, 0.25, 0.8676]], "relaxed_in": "r²SCAN", "starting_structure": "a calculated one from the Materials Project"}, "ground_state": {"method": "r²SCAN", "program": "our DFT code", "energy_above_hull_meV_per_atom": 87}, "notes_on_the_results": {"notes": ["By their coarse meshes of k-points, the list's energies can be several meV off.", "Spins are opposed in 1/4 of the Co–Co pairs at 3.10 Å and in half at 4.38 Å. The spins form (110) layers 3.1 Å apart, two up and two down.", "This is the lowest state found from ten collinear starts. The list's distances and energies, per Co, are from rougher runs with fewer k-points, on the structure relaxed from parallel spins. With the two compared states relaxed and with the full k-points, this state lies 14.5 meV per Co below parallel spins. The list leaves out further states, from +43 up.", "In its magnetic order, a distortion strains the crystal by up to 0.2% and shifts atoms by up to 0.04 Å, which is averaged out in the structure that is given."]}}